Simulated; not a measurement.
{"film": "amorphous In–Ga–Zn oxide (In:Ga:Zn = 2:1:1)", "defect": "one added H", "series": "Added H atoms in amorphous In–Ga–Zn oxide (In:Ga:Zn = 2:1:1), from site to site", "method": "Plane-wave PAW DFT in our DFT code, at the one k-point (¼, ¼, ¼) and at the film's own fixed lattice. r²SCAN found the structures, with the middle of a smooth cutoff at 330 eV in the searches and then at 540 eV. HSE06, DD-PBE0 and HISS are single points at those structures, at 510 eV. DD-PBE0 has 1/ε∞ = 0.267 of exact exchange, by the film's calculated ε∞, and HISS is a double range-separated hybrid. An even number of electrons was relaxed without spin, and then tested for a lower magnetic state in r²SCAN, but in the hybrids only at saddles with a narrow gap. \"HSE06, relaxed\" is no single point, but has each structure converged again in HSE06. At each charge DFT relaxed starting structures about the site, and for a full shell that stayed there a learned potential proposed more. The lowest form at the site was taken, which needn't be the lowest in the cell. Where hops were searched, it then settled, step by step, into any lower minimum that it reaches with its electrons kept, either over less than 0.2 eV or, if that minimum is no hop away, by a way no higher than its lowest hop. Values are for the settled form unless they say otherwise. H was searched throughout one sphere, of radius 3.5 Å about an O, so its forms lie at different places. At +1 it's a hydroxyl. At −1 it was searched as H⁻ on metal, and separately as a hydroxyl beside two electrons that metals trap within 4.2 Å of the H, and a level takes the lower of those in each method unless it says otherwise. That second search mostly began by drawing two metals together as the O between them made way. It had no learned potential, hops or settling, so how fast its form arises is unknown, and charge 0 wasn't started from it. A hop moves an O or H by over 1.5 Å to another site, or changes what an H is bonded to. It keeps any trapped electrons at every minimum and saddle on its way, and in r²SCAN has a barrier back of at least 0.15 eV. Its barrier is r²SCAN's highest saddle over the start, with no zero-point energy or correction for images. Where it has several, those within 0.1 eV of that one were tested too, and some lower ones, as where its prefactor is large. Its rate adds the waiting time over any of them that lengthens the wait by a quarter or more in some method. An untested one may still be the slowest. A rate is along that one way, and counts no time in any minimum but the start. A hop's end may fall further. A single hop may be undone, so these aren't the activation energies of diffusion. Climbing-image nudged elastic bands (NEBs) ran towards the likeliest neighbouring minima. A saddle was sought at each hump, and any that converged was relaxed down both sides, until saddles, or NEBs with no hump, joined the two ends, or a few rounds had run. The lowest hops found are given, with each sort of end in turn. Rates are from harmonic transition-state theory with quantum modes and no thermal expansion, times Skodje and Truhlar's tunnelling factor for a parabolic barrier. A prefactor is one saddle's rate divided by exp(−barrier/kT), so it includes the zero-point energy, which the barrier leaves out. Every method's rate has r²SCAN's prefactor, in which any other mode within 15 cm⁻¹ of zero counts as 15. The modes are the whole cell's, at the lower cutoff. Structures and charges are r²SCAN's. In, Ga and Zn count as bonded to O within 2.65, 2.35 and 2.5 Å, and to H within 2.45, 2.2 and 2.25. A bond to O is broken or made if it passes that by 0.15 Å on both sides. Coordinates are in Å from the O, the vacant site, the H or the middle of two H.", "film's_making": "The film is modelled by 8 cubic, periodic and stoichiometric cells of 171 atoms, with no surface and no hydrogen of their own. A learned potential cooled each from a melt, at 10 K/ps from 1,900 to 700 K, at no pressure. r²SCAN relaxed the cells to zero pressure, though a cube keeps a shear stress of about 1 GPa, and aged them: it put a vacancy (neutral, and +2) or a proton at each O, or a hydride beside each metal atom, relaxed, undid that and relaxed again, and kept any form that was over 0.04 eV lower with no O–O or metal–metal bond. A wider search can still find lower ones. A sputtered or ALD film isn't made so, and its structure may differ.", "known_errors": "At 34 sites r²SCAN's search was repeated with twice the effort and another seed. Of their 50 lowest barriers, 37 stayed within 0.05 eV. The rest moved by a median of 24%, and three several-fold, mostly as the defect began in another form. At the full cutoff and with opposite finite differences, 12 hops' r²SCAN prefactors moved by 0.08 of a decade (root mean square; 20%), but the harmonic approximation itself wasn't tested. Converged again in cells eight times as large, in r²SCAN at the lower cutoff, 61 barriers moved by 0.10 eV (root mean square; 12% of their mean), and most where the defect rearranges the film widely. Nine more had saddles whose filled level lay over r²SCAN's conduction edge or within 0.3 eV of it, and at least four of those ionised. Even with their electrons kept at the defect, the nine fell by 25% on average (17% in HSE06 at those structures), and two by over 75%. At the same structures, 31 r²SCAN barriers differed in VASP by 0.05 eV (root mean square; 6%). Against the RPA at the same structures, 36 barriers of defects with H were on average 12% lower in r²SCAN, and 7 to 8% in HSE06 and DD-PBE0, while HISS's scattered by 12%. For 24 of bare vacancies, the root mean square difference was 5% in HSE06 and DD-PBE0, 10% in r²SCAN and 14% in HISS. ", "lab_check": "We found no measurement of single hops in a film, or of H⁻'s, so only H⁺'s long-range diffusion was tested. For H⁺ in crystalline In₂O₃, HSE06's diffusivity at 450 °C was 6 times the measured one, within our bar of 30 times, but its activation energy was 44% (0.21 eV) too high, which misses our bar of 25%. In amorphous InGaZnO₄, HSE06's diffusivity (a geometric mean of eight cells) was off from four measured ones by a factor of 12 (from the logarithms' root mean square), within the bar of 30, being about 12 times too low at 100 °C and 19 times too high at 400. Its activation energy was 54% (0.44 eV) over the slope through those four, which misses the bar of 25%, and the other methods' were 46 to 68% over. The search was widened after the first comparison, in which HSE06 had a factor of 14 and 61%. The four are from one study, by way of a later paper's figure, of films rich in H whose ratio we took to be 1:1:1, and don't lie on one line: deuterium's slope up to 200 °C is 0.89 eV, and H's from 300 °C is 1.29. In crystalline ZnO, where we set no bar as measured slopes disagree, HSE06's diffusivity at 300 °C was about 85 times two measured ones, which traps may lower. Models of films' anneals and transistors' drift that were built on like calculations have missed their tests against measurements.", "cell": {"atoms": "In36 Ga18 Zn18 O99", "side_Å": 13.11, "film's_density_g/cm³": 6.1}, "site": "cell 7, site 90, an O that was chosen at random, apart from its cell's others", "charges": [{"charge": "+1", "start": {"hydrogen_is": "a hydroxyl", "hydrogen": [{"nearest_O_Å": 0.975, "next_O_Å": 2.08, "between_those_O_Å": 3.0, "nearest_O's_metals": "In at 2.10 Å (4 O), In at 2.15 Å (5 O)", "Bader_charge_e": 0.6}]}, "search": "31 relaxations at neighbouring places, 57 NEBs and 71 saddles", "hops": [{"hop": "the proton moves to another O", "saddles_on_the_way": 1, "H_moves_Å": [1.33], "film's_change": {"furthest_move": "O by 1.38 Å", "move_over_0.5_Å": "1 O and 1 Zn", "bonds_broken": "2 Zn–O", "bonds_made": "2 In–O and 2 Zn–O"}, "saddle": {"its_unstable_mode_moves_most": "O", "hydrogen": [{"nearest_O_Å": 1.008, "next_O_Å": 1.73, "between_those_O_Å": 2.64, "nearest_O's_metals": "Ga at 1.88 Å (4 O), Zn at 2.22 Å (4 O), In at 2.23 Å (5 O)", "Bader_charge_e": 0.62}], "moving_O's_metals": "In at 2.04 Å (4 O), In at 2.10 Å (5 O)", "atoms_within_3.5_Å_of_the_moving_O_xyz": "O 0.00 0.00 0.00; H -1.46 -0.04 -0.93; In 1.18 1.45 -0.83; In 0.66 -1.88 0.69; O -2.44 -0.28 -0.97; In -2.42 -0.24 1.26; O -1.53 -2.18 0.76; O 2.09 -0.91 1.93; O 0.30 3.06 0.14; Zn -1.70 -2.35 -1.24; O -1.07 -0.40 3.00; In 0.36 1.17 2.98; O 0.98 -3.10 -1.01; O 3.20 1.17 -0.35; O -0.70 -1.70 -2.91; O -2.57 1.85 1.36; O 0.87 1.82 -2.80", "imaginary_wavenumber_cm⁻¹": 41}, "end": {"hydrogen_is": "a hydroxyl", "hydrogen": [{"nearest_O_Å": 0.977, "next_O_Å": 2.02, "between_those_O_Å": 2.89, "nearest_O's_metals": "Ga at 1.86 Å (4 O), In at 2.18 Å (6 O)", "Bader_charge_e": 0.6}]}, "end_over_the_start_eV": {"r²SCAN": 0.37, "HSE06": 0.46, "DD-PBE0": 0.47, "HISS": 0.56, "HSE06, relaxed": 0.49}, "barrier_eV": {"r²SCAN": 0.55, "HSE06": 0.59, "DD-PBE0": 0.6, "HISS": 0.67}, "barrier's_range_across_methods": {"eV": 0.12, "percent_of_their_mean": 20}, "zero-point_change_eV": -0.02, "rates": {"100 °C": {"prefactor_THz": 8.5, "log10_of_the_rate_per_second": {"r²SCAN": 5.5, "HSE06": 5.0, "DD-PBE0": 4.9, "HISS": 3.9}, "range_in_decades": 1.7, "H's_rate_over_D's": 1.1}, "250 °C": {"prefactor_THz": 7.3, "log10_of_the_rate_per_second": {"r²SCAN": 7.6, "HSE06": 7.2, "DD-PBE0": 7.1, "HISS": 6.4}, "range_in_decades": 1.2, "H's_rate_over_D's": 1.1}, "400 °C": {"prefactor_THz": 6.6, "log10_of_the_rate_per_second": {"r²SCAN": 8.7, "HSE06": 8.4, "DD-PBE0": 8.3, "HISS": 7.8}, "range_in_decades": 0.9, "H's_rate_over_D's": 1.1}}, "notes": ["At the saddle, a run in relaxed HSE06 failed."]}, {"hop": "the proton moves to another O", "saddles_on_the_way": 3, "H_moves_Å": [2.57], "film's_change": {"furthest_move": "O by 1.40 Å", "move_over_0.5_Å": "1 O and 1 In", "bonds_made": "1 In–O"}, "saddle": {"its_unstable_mode_moves_most": "H", "hydrogen": [{"nearest_O_Å": 1.214, "next_O_Å": 1.26, "between_those_O_Å": 2.47, "nearest_O's_metals": "Ga at 1.85 Å (4 O), In at 2.03 Å (5 O)", "Bader_charge_e": 0.62}], "atoms_within_3.5_Å_of_the_moving_H_xyz": "H 0.00 0.00 0.00; O -0.44 -1.12 -0.16; O 0.38 1.19 0.21; Ga -1.73 -1.01 -1.49; O -2.48 0.50 -0.63; In -1.25 2.03 -1.20; In 0.77 1.23 2.26; In 1.05 -2.49 0.01; O 1.78 -1.20 -2.14; O 0.48 1.82 -2.46; O 2.74 -1.45 0.45; In 1.90 2.53 -1.10; O -1.20 -0.38 -3.12; Ga 3.25 -0.55 -1.06", "imaginary_wavenumber_cm⁻¹": 917}, "end": {"hydrogen_is": "a hydroxyl", "hydrogen": [{"nearest_O_Å": 0.968, "next_O_Å": 2.67, "between_those_O_Å": 3.5, "nearest_O's_metals": "In at 2.13 Å (4 O), In at 2.39 Å (6 O), In at 2.57 Å (6 O)", "Bader_charge_e": 0.56}]}, "end_over_the_start_eV": {"r²SCAN": 0.16, "HSE06": 0.24, "DD-PBE0": 0.25, "HISS": 0.33, "HSE06, relaxed": 0.27}, "barrier_eV": {"r²SCAN": 0.62, "HSE06": 0.72, "DD-PBE0": 0.74, "HISS": 0.86, "HSE06, relaxed": 0.75}, "barrier's_range_across_methods": {"eV": 0.24, "percent_of_their_mean": 32}, "zero-point_change_eV": -0.15, "other_saddles_that_slow_it": [{"over_r²SCAN's_highest_eV": {"r²SCAN": -0.08, "HSE06": -0.14, "DD-PBE0": -0.15, "HISS": -0.25}, "imaginary_wavenumber_cm⁻¹": 49, "zero-point_change_eV": -0.01, "prefactor_THz": {"100 °C": 3.3, "250 °C": 3.3, "400 °C": 3.2}}], "rates": {"100 °C": {"prefactor_THz": 350.0, "log10_of_the_rate_per_second": {"r²SCAN": 5.1, "HSE06": 4.5, "DD-PBE0": 4.3, "HISS": 2.8, "HSE06, relaxed": 4.0}, "range_in_decades": 2.3, "H's_rate_over_D's": 1.3}, "250 °C": {"prefactor_THz": 98.0, "log10_of_the_rate_per_second": {"r²SCAN": 7.2, "HSE06": 6.7, "DD-PBE0": 6.6, "HISS": 5.6, "HSE06, relaxed": 6.4}, "range_in_decades": 1.6, "H's_rate_over_D's": 1.3}, "400 °C": {"prefactor_THz": 50.0, "log10_of_the_rate_per_second": {"r²SCAN": 8.3, "HSE06": 7.9, "DD-PBE0": 7.8, "HISS": 7.1, "HSE06, relaxed": 7.7}, "range_in_decades": 1.2, "H's_rate_over_D's": 1.3}}, "notes": ["Its rates, and H's over D's (in r²SCAN), count the other saddle given too, while the barrier and the prefactor beside them are those of r²SCAN's highest alone. A height over it is from single points at both saddles, as the search left them, with spin tested only at a narrow gap. Relaxed HSE06 takes HSE06's."]}, {"hop": "the proton moves to another O", "saddles_on_the_way": 3, "H_moves_Å": [2.16], "film's_change": {"furthest_move": "O by 1.37 Å", "move_over_0.5_Å": "2 O and 1 Ga", "bonds_broken": "1 Ga–O and 1 Zn–O", "bonds_made": "3 In–O, 1 Ga–O and 1 Zn–O"}, "saddle": {"its_unstable_mode_moves_most": "H", "hydrogen": [{"nearest_O_Å": 1.002, "next_O_Å": 1.69, "between_those_O_Å": 2.48, "nearest_O's_metals": "Ga at 1.89 Å (4 O), In at 2.09 Å (5 O)", "Bader_charge_e": 0.63}], "atoms_within_3.5_Å_of_the_moving_H_xyz": "H 0.00 0.00 0.00; O 0.26 -0.93 -0.27; O -1.06 1.13 -0.66; Ga -0.44 -0.72 -2.02; O -1.92 0.08 1.87; In 2.23 -1.61 -0.10; Ga -2.40 1.30 0.60; Zn -1.36 -1.75 1.78; O 1.67 2.35 0.04; In -0.01 2.75 -1.33; O -0.03 0.47 -3.30; O -2.11 -1.34 -2.31", "imaginary_wavenumber_cm⁻¹": 81}, "end": {"hydrogen_is": "a hydroxyl", "hydrogen": [{"nearest_O_Å": 0.986, "next_O_Å": 1.75, "between_those_O_Å": 2.65, "nearest_O's_metals": "Ga at 1.92 Å (4 O), In at 2.08 Å (6 O)", "Bader_charge_e": 0.62}]}, "end_over_the_start_eV": {"r²SCAN": 0.24, "HSE06": 0.31, "DD-PBE0": 0.32, "HISS": 0.45, "HSE06, relaxed": 0.33}, "barrier_eV": {"r²SCAN": 0.67, "HSE06": 0.77, "DD-PBE0": 0.79, "HISS": 0.96, "HSE06, relaxed": 0.8}, "barrier's_range_across_methods": {"eV": 0.29, "percent_of_their_mean": 36}, "zero-point_change_eV": -0.05, "rates": {"100 °C": {"prefactor_THz": 10.0, "log10_of_the_rate_per_second": {"r²SCAN": 4.0, "HSE06": 2.6, "DD-PBE0": 2.3, "HISS": 0.1, "HSE06, relaxed": 2.2}, "range_in_decades": 3.9, "H's_rate_over_D's": 1.2}, "250 °C": {"prefactor_THz": 7.2, "log10_of_the_rate_per_second": {"r²SCAN": 6.4, "HSE06": 5.4, "DD-PBE0": 5.2, "HISS": 3.7, "HSE06, relaxed": 5.2}, "range_in_decades": 2.7, "H's_rate_over_D's": 1.1}, "400 °C": {"prefactor_THz": 6.0, "log10_of_the_rate_per_second": {"r²SCAN": 7.8, "HSE06": 7.0, "DD-PBE0": 6.8, "HISS": 5.6, "HSE06, relaxed": 6.8}, "range_in_decades": 2.1, "H's_rate_over_D's": 1.1}}}], "notes": ["The search ended while the defect was still finding lower forms, so few of this one's hops were tried."]}, {"charge": "−1", "start": {"hydrogen_is": "H on metal", "hydrogen": [{"nearest_O_Å": 2.624, "its_metals": "In at 1.80 Å (4 O)", "Bader_charge_e": -0.44}]}, "search": "22 relaxations at neighbouring places, 15 NEBs and 20 saddles", "ionising": "It can give electrons to the conduction band, as it becomes a hydroxyl. In r²SCAN the lowest such way found has its top 1.16 eV over the start. That is only an upper bound, and has no rate, since the band lies well over its true edge at this k-point.", "hops": [{"hop": "H moves among the metals", "saddles_on_the_way": 1, "H_moves_Å": [2.85], "film's_change": {"furthest_move": "O by 1.93 Å", "move_over_0.5_Å": "5 O, 2 In and 3 Zn", "bonds_broken": "7 In–O, 2 Ga–O and 1 Zn–O", "bonds_made": "4 In–O, 1 Ga–O and 3 Zn–O"}, "saddle": {"its_unstable_mode_moves_most": "O", "hydrogen": [{"nearest_O_Å": 2.68, "its_metals": "In at 1.80 Å (4 O), In at 2.28 Å (6 O)", "Bader_charge_e": -0.42}], "moving_O's_metals": "Ga at 1.81 Å (4 O), In at 2.10 Å (6 O), In at 2.63 Å (6 O), In at 2.64 Å (4 O)", "atoms_within_3.5_Å_of_the_moving_O_xyz": "O 0.00 0.00 0.00; Ga -1.01 -0.25 1.48; In 1.51 1.06 -1.00; In 1.80 -1.85 -0.51; In -1.65 1.02 -1.79; H -1.65 2.08 -0.34; O 1.33 -0.77 -2.28; O 0.02 -2.76 0.02; O -2.53 -1.11 0.85; O 1.12 2.78 0.19; O 3.00 -0.14 0.10; O -1.66 1.33 2.26; O -0.27 -1.11 2.92; O 0.17 2.01 -2.43; In -1.89 -2.52 -0.74; O -2.22 -0.99 -2.22; In -0.58 2.91 1.50", "imaginary_wavenumber_cm⁻¹": 100}, "end": {"hydrogen_is": "H on metal", "hydrogen": [{"nearest_O_Å": 2.466, "its_metals": "Ga at 1.82 Å (4 O), In at 2.09 Å (5 O)", "Bader_charge_e": -0.5}]}, "end_over_the_start_eV": {"r²SCAN": 0.43, "HSE06": 0.4, "DD-PBE0": 0.41, "HISS": 0.38, "HSE06, relaxed": 0.41}, "barrier_eV": {"r²SCAN": 0.8, "HSE06": 0.89, "DD-PBE0": 0.91, "HISS": 1.02, "HSE06, relaxed": 0.89}, "barrier's_range_across_methods": {"eV": 0.21, "percent_of_their_mean": 24}, "zero-point_change_eV": -0.04, "rates": {"100 °C": {"prefactor_THz": 88.0, "log10_of_the_rate_per_second": {"r²SCAN": 3.1, "HSE06": 1.9, "DD-PBE0": 1.7, "HISS": 0.2, "HSE06, relaxed": 2.0}, "range_in_decades": 2.9, "H's_rate_over_D's": 1.0}, "250 °C": {"prefactor_THz": 81.0, "log10_of_the_rate_per_second": {"r²SCAN": 6.2, "HSE06": 5.3, "DD-PBE0": 5.2, "HISS": 4.1, "HSE06, relaxed": 5.4}, "range_in_decades": 2.1, "H's_rate_over_D's": 1.0}, "400 °C": {"prefactor_THz": 78.0, "log10_of_the_rate_per_second": {"r²SCAN": 7.9, "HSE06": 7.2, "DD-PBE0": 7.1, "HISS": 6.3, "HSE06, relaxed": 7.3}, "range_in_decades": 1.6, "H's_rate_over_D's": 1.0}}}, {"hop": "H moves among the metals", "saddles_on_the_way": 1, "H_moves_Å": [4.06], "film's_change": {"furthest_move": "O by 2.02 Å", "move_over_0.5_Å": "7 O, 1 In and 2 Ga", "bonds_broken": "7 In–O and 3 Ga–O", "bonds_made": "4 In–O and 2 Ga–O"}, "saddle": {"its_unstable_mode_moves_most": "H", "hydrogen": [{"nearest_O_Å": 2.366, "its_metals": "In at 1.81 Å (5 O), Zn at 2.08 Å (4 O)", "Bader_charge_e": -0.38}], "atoms_within_3.5_Å_of_the_moving_H_xyz": "H 0.00 0.00 0.00; In 1.28 0.50 -1.18; Zn -1.30 -0.26 1.60; O 0.34 -1.38 1.89; O -1.71 1.44 0.91; O 0.81 -1.65 -1.61; O -0.27 1.82 -1.74; O 2.39 0.59 1.07; Ga -2.02 1.60 -0.86; O -2.47 -0.12 -1.39; In 0.94 -2.80 0.22; Ga 1.73 -0.35 2.49; In -1.34 -1.51 -2.40", "imaginary_wavenumber_cm⁻¹": 57}, "end": {"hydrogen_is": "H on metal", "hydrogen": [{"nearest_O_Å": 2.548, "its_metals": "Zn at 1.80 Å (4 O), In at 1.92 Å (5 O)", "Bader_charge_e": -0.47}]}, "end_over_the_start_eV": {"r²SCAN": 0.32, "HSE06": 0.33, "DD-PBE0": 0.32, "HISS": 0.25, "HSE06, relaxed": 0.34}, "barrier_eV": {"r²SCAN": 1.18, "HSE06": 1.18, "DD-PBE0": 1.19, "HISS": 1.22, "HSE06, relaxed": 1.18}, "barrier's_range_across_methods": {"eV": 0.04, "percent_of_their_mean": 4}, "zero-point_change_eV": -0.01, "rates": {"100 °C": {"prefactor_THz": 55.0, "log10_of_the_rate_per_second": {"r²SCAN": -2.1, "HSE06": -2.2, "DD-PBE0": -2.3, "HISS": -2.7, "HSE06, relaxed": -2.1}, "range_in_decades": 0.6, "H's_rate_over_D's": 1.0}, "250 °C": {"prefactor_THz": 62.0, "log10_of_the_rate_per_second": {"r²SCAN": 2.5, "HSE06": 2.4, "DD-PBE0": 2.3, "HISS": 2.0, "HSE06, relaxed": 2.5}, "range_in_decades": 0.4, "H's_rate_over_D's": 1.0}, "400 °C": {"prefactor_THz": 65.0, "log10_of_the_rate_per_second": {"r²SCAN": 5.0, "HSE06": 5.0, "DD-PBE0": 4.9, "HISS": 4.7, "HSE06, relaxed": 5.0}, "range_in_decades": 0.3, "H's_rate_over_D's": 1.0}}}]}], "note_on_the_runs": "A run of rough relaxations has up to four, with the time of all and the steps of the longest.", "run_times": ["rough r²SCAN relaxations of a search, in our DFT code, 10 runs (172 atoms): 150 to 652 s each on 8 vCPUs (AMD EPYC).", "rough r²SCAN bands, with their saddles and descents, in our DFT code, 72 runs (172 atoms): 123 to 2,660 s each on 8 vCPUs (AMD EPYC, Intel Xeon).", "rough r²SCAN relaxations of a search, in our DFT code, 4 runs (172 atoms): 460 to 676 s each on 4 vCPUs (AMD EPYC).", "r²SCAN saddle search and single point, in our DFT code, 6 runs (172 atoms): 223 to 360 s each on 8 vCPUs (AMD EPYC).", "single points in HSE06, DD-PBE0, HISS, with the search for lower states, in our DFT code, 3 runs (172 atoms): 41 to 65 s each on one H100.", "r²SCAN relaxation and single point, in our DFT code, 5 runs (172 atoms): 182 to 298 s each on 8 vCPUs (AMD EPYC).", "HSE06 relaxation and single point, in our DFT code, 3 runs (172 atoms): 26 to 28 s each on one H100.", "the whole cell's rough r²SCAN force constants, by finite differences, in our DFT code, 4 runs (172 atoms): 195 to 206 s each on one H100.", "single points in HSE06, DD-PBE0, HISS, with the search for lower states, in our DFT code, 7 runs (172 atoms): 40 to 56 s each on one H200.", "HSE06 saddle search and single point, in our DFT code, 3 runs (172 atoms): 29 to 37 s each on one H200.", "HSE06 relaxation and single point, in our DFT code, 2 runs (172 atoms): 25 to 29 s each on one H200.", "the whole cell's rough r²SCAN force constants, by finite differences, in our DFT code, 4 runs (172 atoms): 173 to 233 s each on one H200.", "HSE06 saddle search and single point, in our DFT code (172 atoms): 30 s on one H100.", "single points in r²SCAN, HSE06, DD-PBE0, HISS, with the search for lower states, in our DFT code, 2 runs (172 atoms): 42 to 56 s each on one H100."]}